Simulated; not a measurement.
{"film": "amorphous SrTiO₃", "guest": "Ba", "method": "Plane-wave PAW DFT in our DFT code, at Γ, in fixed periodic cells with one added atom of the guest. Many starts were proposed by a learned potential, and r²SCAN found every structure here, with a cutoff of 330 eV, coarse grids and a held total spin. Energies are single points at those structures, with a free spin and the program's search for lower electronic states, in r²SCAN, r²SCAN+rVV10 and PBEsol at 570 eV, and in HSE06 and DD-PBE0 at 510 eV. (The cutoffs are smooth, and the program's warnings quote their upper ends, 10% higher.) Another method may prefer another site, spin or path than r²SCAN's. DD-PBE0 is PBE0 with 1/ε∞ of exact exchange, here 0.26. A full shell with a wide gap was tested for a magnetic state only in r²SCAN. There is no spin–orbit coupling, and no thermal or zero-point term. A cell's highest filled and lowest empty Kohn–Sham levels are given where they lie at the guest, shifted for its images, which can put them outside the gap.", "cells": "The film is modelled by 6 periodic cells, with no surface, which were chosen from 8 for a low energy and a wide gap. First the learned potential PET-MAD-S 1.6 quenched them from the melt at a median rate of about 60 K/ps, with springs to keep hot anions from pairing. r²SCAN, in an earlier build of our DFT code, then aged each by keeping whichever of over 100 local disturbances lowered it, and r²SCAN+rVV10 relaxed it to zero stress. This record uses 2 of them.", "check_against_measurements": "We found no measured energy of solution or charge level to check these against. Ten ions' bonds in silica, two silicate glasses and As₂Se₃ were a mean of 3.7% from those in X-ray absorption, and mostly too long, which missed our mark of 3%. The measured ions have compensating charges nearby, which these lack, and six are in a glass of another composition.", "known_errors": "Cells scatter by a median 0.14 eV, and in 10 trials another seed's first search moved the stablest energy by a mean of 0.15 eV (each about 6% of a typical one), and at worst by 0.65 eV. In cells four times as large, 9 energies at charge +1 moved by a mean of 0.02 eV (about 1%), 16 at +2 by 0.10 eV (2%), and 10 at higher charges by 0.25 eV (5%), and at worst by 0.53 eV. About a tenth of charged sites have a potential that is centred away from the guest, and can be further off. VASP's r²SCAN, at the same structures, differed from 21 energies of solution by a mean of 0.04 eV (1.5%). A search twice as hard found a site over 0.1 eV lower for 16 of 81 charges, and ended that much higher for 3. Real films have rarer and deeper sites, and other defects, than a few small cells do, and their density may differ.", "film_alone": {"atoms_in_a_cell": {"O": 63, "Sr": 21, "Ti": 21}, "density_g_per_cm3": 4.22, "r²SCAN_permittivity_at_Γ_as_a_median_of_three_cells": {"static": 15.32, "optical": 3.8}, "gap_at_Γ_eV": {"r²SCAN": 3.57, "r²SCAN+rVV10": 3.56, "PBEsol": 3.17, "HSE06": 4.8, "DD-PBE0": 5.67}}, "definitions": "An energy of solution is that of moving one atom from its own crystal (bcc Ba, relaxed in each semilocal method on a dense mesh), or from the vacuum, to the lowest site found in a cell. Any electrons go to or from the middle of that method's gap. A real contact sets another Fermi level, and each eV higher adds the charge × 1 eV, so a negative energy needn't mean that the metal dissolves. A charge is the whole cell's, and needn't be the guest's oxidation state. Its images are corrected by Kumagai and Oba's scheme. Charges from 0 to +2 were tried. A learned potential relaxed over 100 starts in a cell, in its voids and its bonds, and at each charge r²SCAN relaxed the lowest few and some others. In cell 1 r²SCAN also started from low sites found there for Sr, Ca and Tl. In cell 2 r²SCAN also started from low sites found there for Sr and Ca. The guest replaces no atom, so a slow reaction with the film could end lower. A charge has values only if r²SCAN leaves no loose electron, hole or spin in the film in at least half of the cells, though the film's own bonds may take up or give a pair of electrons. A level under 0 or over the gap lies in a band. Two of the film's atoms count as bonded up to 0.33 Å over their covalent radii's sum, unless both are Si, Ge, B or P and they share two or more N, O or C neighbours. A bond is listed as broken or made only if their distance also changes by over 0.5 Å, and a metal's contacts with metals, Si or Ge aren't listed.", "stablest_charge_at_mid-gap": {"r²SCAN": "+2", "r²SCAN+rVV10": "+2", "PBEsol": "+2", "HSE06": "+2", "DD-PBE0": "+2"}, "its_mean_energy_of_solution_eV": {"from_its_crystal": {"r²SCAN": -3.99, "r²SCAN+rVV10": -4.32, "PBEsol": -3.76}, "from_the_free_atom": {"r²SCAN": -6.01, "r²SCAN+rVV10": -6.52, "PBEsol": -5.88, "HSE06": -5.68, "DD-PBE0": -5.77}}, "references'_moments_μB": {"an_atom_of_its_crystal": {"r²SCAN": 0.0, "r²SCAN+rVV10": 0.1, "PBEsol": 0.0}}, "methods_agree_on": {"the_sign_from_its_crystal": true, "the_sign_from_the_free_atom": true}, "by_charge": {"+2": {"mean_from_its_crystal_eV": {"r²SCAN": -3.99, "r²SCAN+rVV10": -4.32, "PBEsol": -3.76}, "mean_from_the_free_atom_eV": {"r²SCAN": -6.01, "r²SCAN+rVV10": -6.52, "PBEsol": -5.88, "HSE06": -5.68, "DD-PBE0": -5.77}, "r²SCAN_lowest_sites": {"cell 1": {"from_its_crystal_eV": -4.39, "charge_correction_in_that_eV": 0.41, "film's_bonds_changed": {"broken": {"Sr–O": 22}, "made": {"Sr–O": 20}}, "neighbours_Å": "O 2.52, O 2.56, O 2.79, O 2.80, O 2.94, O 2.94, O 3.17", "guest's_Bader_charge_e": 1.63, "cell's_moment_μB": 0, "atoms_within_3.6_Å_of_the_guest_xyz": "O -0.37 -2.15 1.25; O 1.79 -0.26 -1.81; O -1.19 1.76 -1.81; O -0.18 2.73 0.59; O -2.57 -0.51 1.33; O 2.77 0.83 0.50; O -1.96 -1.88 -1.64; Ti 3.29 0.65 -1.20"}, "cell 2": {"from_its_crystal_eV": -3.6, "charge_correction_in_that_eV": 0.5, "film's_bonds_changed": {"broken": {"Ti–O": 1, "Sr–O": 4}, "made": {"Sr–O": 7}}, "neighbours_Å": "O 2.52, O 2.64, O 2.71, O 2.76, O 2.84, O 2.95, O 3.16, O 3.17, O 3.32", "guest's_Bader_charge_e": 1.59, "cell's_moment_μB": 0, "atoms_within_3.6_Å_of_the_guest_xyz": "O -0.47 -1.74 1.76; O -1.62 0.40 -2.04; O 0.86 -1.51 -2.08; O -0.44 2.23 1.57; O 2.20 1.20 1.34; O -2.70 1.01 0.63; O 1.56 1.12 -2.51; O -2.64 -1.75 -0.01; O 3.16 -0.56 -0.86; Ti -3.04 -0.57 -1.50; Ti 1.16 2.01 2.56; Ti 2.39 -0.43 -2.57"}}}}, "charges_with_no_value": {"0": "In r²SCAN an electron lies in the film, away from the guest, in most or all of the cells.", "+1": "In r²SCAN an electron lies in the film, away from the guest, in most or all of the cells."}, "run_times": ["the guest's starting places, by geometry alone, 2 runs: 6 s each on 4 vCPUs (AMD EPYC 9755).", "relaxations with a learned potential, and not DFT, 12 runs (106 atoms): 4 to 22 s each on one shared H100.", "relaxations at each charge, in r²SCAN at the searches' cutoff, in our DFT code, 2 runs (106 atoms): 43 s each on one H100.", "relaxations at each charge, in r²SCAN at the searches' cutoff, in our DFT code, 3 runs (106 atoms): 2 to 492 s each on 4 vCPUs (AMD EPYC 9755).", "single points in r²SCAN, then r²SCAN+rVV10, then PBEsol, with the search for lower states, in our DFT code, 4 runs (105 to 106 atoms): 117 to 187 s each on 8 vCPUs (AMD EPYC, AMD EPYC 9755).", "single points in HSE06, then DD-PBE0, with the search for lower states, in our DFT code, 2 runs (105 atoms): 17 to 21 s each on one H200.", "relaxations of the film with the guest taken out, in r²SCAN at the searches' cutoff, in our DFT code, 2 runs (105 atoms): 76 to 175 s each on 4 vCPUs (AMD EPYC 9755).", "single points in r²SCAN, with the search for lower states, in our DFT code, 2 runs (105 atoms): 94 to 98 s each on 8 vCPUs (AMD EPYC 9755).", "single points in HSE06, then DD-PBE0, with the search for lower states, in our DFT code, 2 runs (106 atoms): 16 to 17 s each on one H100.", "the free atom in r²SCAN, in our DFT code (1 atoms): 441 s on 8 vCPUs (AMD EPYC).", "the free atom in r²SCAN+rVV10, in our DFT code (1 atoms): 303 s on 8 vCPUs (AMD EPYC).", "the free atom in PBEsol, in our DFT code (1 atoms): 15 s on 8 vCPUs (AMD EPYC).", "the free atom in HSE06, in our DFT code (1 atoms): 33 s on 8 vCPUs (AMD EPYC).", "the free atom in DD-PBE0, in our DFT code (1 atoms): 50 s on 8 vCPUs (AMD EPYC 9755).", "the guest's own crystal, relaxed in r²SCAN, in our DFT code (1 atoms): 53 s on 8 vCPUs (AMD EPYC).", "the guest's own crystal, relaxed in r²SCAN+rVV10, in our DFT code (1 atoms): 241 s on 8 vCPUs (AMD EPYC).", "the guest's own crystal, relaxed in PBEsol, in our DFT code (1 atoms): 17 s on 8 vCPUs (AMD EPYC)."]}